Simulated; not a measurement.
{"formula": "Li3VO4·8H2O", "space_group": "P1", "property": "Seebeck coefficient against doping and temperature", "of": {"carriers": "electrons"}, "method": {"name": "Boltzmann equation at a constant relaxation time, on HSE06's bands with spin–orbit coupling, as our own script fitted them to its levels and r²SCAN's", "program": "The DFT code and BoltzTraP2 26.3.1", "known_error": "In our only tests with gaps over 1 eV in r²SCAN, on three oxides and TiCoSb, whose gaps reach 2.2 eV, it fell short of all 14 measured coefficients, typically by a third."}, "notes": ["BoltzTraP2 interpolated the bands from 74 k-points that symmetry leaves distinct, and misses further points near the edges by about 1 meV.", "Each mass is that of one parabolic band with as many electrons and the same conductivity or Seebeck coefficient.", "The values without an axis are for grains of all orientations side by side. In so low a symmetry the axes are the conductivity's principal ones, which are found anew at each doping and temperature.", "While one sign of carrier conducts, the coefficient depends on how the relaxation time changes with energy, and not on its length. The second set of values has scattering in proportion to the density of states, which in doped crystals missed measurements by more, nearly always falling short, and sometimes had the wrong sign.", "Doping only moves the Fermi level in the static crystal's bands, which is crude at 10²¹ per cm³. Phonon drag and polarons are left out, and whether the crystal can be so doped or so heated isn't calculated.", "The remaining notes are on the crystal's structure and ground state.", "In a chromate or an alkali metal's vanadate, the gap in r²SCAN+rVV10 can be too wide, as four were by 15 to 23% in our tests."], "caution": "Some of these results are doubtful; see the notes after them.", "structure": {"cell": {"a": 5.859, "b": 6.448, "c": 7.229, "alpha": 88.92, "beta": 89.54, "gamma": 88.95}, "sites": [["Li", "1a", 0, 0, 0], ["Li", "1a", 0.0929, 0.6165, 0.4833], ["Li", "1a", 0.5005, 0.1096, 0.7679], ["V", "1a", 0.5861, 0.4913, 0.2692], ["O", "1a", 0.0109, 0.4978, 0.7251], ["O", "1a", 0.0135, 0.911, 0.4967], ["O", "1a", 0.0862, 0.1641, 0.2063], ["O", "1a", 0.0871, 0.7135, 0.0332], ["O", "1a", 0.166, 0.1067, 0.7874], ["O", "1a", 0.4223, 0.5956, 0.4433], ["O", "1a", 0.523, 0.6169, 0.0643], ["O", "1a", 0.523, 0.2338, 0.25], ["O", "1a", 0.5633, 0.9733, 0.5354], ["O", "1a", 0.5668, 0.4042, 0.7547], ["O", "1a", 0.6655, -0.0041, 0.9816], ["O", "1a", 0.8719, 0.5117, 0.3106], ["H", "1a", 0.0373, 0.5794, 0.8374], ["H", "1a", 0.0469, 0.9996, 0.3866], ["H", "1a", 0.1147, 0.0334, 0.6757], ["H", "1a", 0.1188, 0.2533, 0.7661], ["H", "1a", 0.2513, 0.1968, 0.2172], ["H", "1a", 0.2521, 0.6789, 0.0523], ["H", "1a", 0.4992, 0.482, 0.6482], ["H", "1a", 0.4997, 0.8379, 0.5005], ["H", "1a", 0.538, 0.486, 0.8683], ["H", "1a", 0.541, 0.0693, 0.4269], ["H", "1a", 0.6115, 0.0846, 0.086], ["H", "1a", 0.6153, 0.8529, 0.0143], ["H", "1a", 0.8461, 0.9268, 0.5139], ["H", "1a", 0.8467, 0.4645, 0.73], ["H", "1a", 1.0018, 0.2916, 0.2442], ["H", "1a", 1.0032, 0.6399, 0.1337]], "relaxed_in": "r²SCAN+rVV10", "starting_structure": "a calculated one from the Materials Project"}, "values": {"net_doping_per_cm3": [1e+18, 1e+19, 1e+20, 1e+21], "seebeck_coefficient_microvolt_per_K": {"300 K": [-805, -607, -408, -207], "600 K": [-824, -626, -427, -224], "900 K": [-828, -630, -431, -227]}, "seebeck_coefficient_with_scattering_by_density_of_states_microvolt_per_K": {"300 K": [-788, -589, -392, -198], "600 K": [-828, -629, -431, -230], "900 K": [-834, -636, -437, -234]}, "seebeck_coefficient_by_axis_microvolt_per_K": {"best conducting": {"300 K": [-787, -589, -390, -186], "600 K": [-804, -605, -406, -202], "900 K": [-811, -612, -413, -209]}, "second": {"300 K": [-876, -678, -479, -277], "600 K": [-866, -667, -468, -265], "900 K": [-855, -657, -458, -254]}, "third": {"300 K": [-788, -590, -392, -192], "600 K": [-814, -615, -416, -214], "900 K": [-820, -622, -423, -220]}}, "conductivity_over_relaxation_time_1e18_per_ohm_m_s": {"300 K": [0.0013, 0.013, 0.13, 1.2], "600 K": [0.00083, 0.0083, 0.082, 0.78], "900 K": [0.00059, 0.0059, 0.059, 0.56]}, "conductivity_over_relaxation_time_by_axis_1e18_per_ohm_m_s": {"best conducting": {"300 K": [0.0029, 0.029, 0.28, 2.6], "600 K": [0.0015, 0.015, 0.15, 1.4], "900 K": [0.00098, 0.0098, 0.097, 0.9]}, "second": {"300 K": [0.00081, 0.0081, 0.081, 0.84], "600 K": [0.00079, 0.0079, 0.079, 0.79], "900 K": [0.00066, 0.0066, 0.066, 0.65]}, "third": {"300 K": [0.00035, 0.0035, 0.035, 0.32], "600 K": [0.0002, 0.002, 0.019, 0.18], "900 K": [0.00013, 0.0013, 0.013, 0.12]}}, "fermi_level_above_the_conduction_band_bottom_eV": {"300 K": [-0.2, -0.14, -0.08, -0.01], "600 K": [-0.43, -0.31, -0.19, -0.07], "900 K": [-0.68, -0.5, -0.32, -0.13]}, "conductivity_mass_in_electron_masses": {"300 K": [21, 21, 21, 23], "600 K": [34, 34, 34, 36], "900 K": [48, 48, 48, 51]}, "seebeck_mass_in_electron_masses": {"300 K": [11, 11, 11, 10], "600 K": [6.5, 6.5, 6.4, 5.9], "900 K": [4.4, 4.4, 4.4, 4.0]}, "highest_power_factor_over_relaxation_time_1e10_W_per_m_K2_s": {"300 K": 5.4, "600 K": 3.9, "900 K": 2.9}, "doping_at_that_power_factor_per_cm3": {"300 K": 1e+21, "600 K": 1e+21, "900 K": 1e+21}, "seebeck_coefficient_at_that_power_factor_microvolt_per_K": {"300 K": -207, "600 K": -224, "900 K": -227}, "gap_of_these_bands_eV": 5.77}, "ground_state": {"method": "r²SCAN+rVV10", "program": "dft", "energy_above_hull_meV_per_atom": 0, "magnetic_order": "none"}, "notes_on_the_results": {"notes": ["The electrons are so heavy that they may hop rather than move in bands, which the calculation assumes.", "The bands are r²SCAN's, corrected by a fit to HSE06's own levels at 40 k-points. Near the edges the fit misses a point that is left out of it by about 2 meV, on average.", "The bands have a gap of 5.77 eV, against a gap of 4.51 eV in r²SCAN with spin–orbit coupling.", "Within 0.3 eV of their bottom, the conduction bands have minima at the zone-boundary point k = (0.5, 0.5, 0.5) (one valley) and at the zone-boundary point k = (0.5, 0.5, 0) (one valley, 0.02 eV higher). Here k is in the reciprocal axes of the conventional cell. Valleys with a barrier of under 15 meV between them count as one.", "The highest power factor is sought among the dopings of 10¹⁷ to 10²¹ per cm³ that give the coefficient the carriers' own sign, and leave the Fermi level within 0.5 eV of the gap. At 300, 600 and 900 K it is still rising at one of those limits."]}, "run_times": {"this_property": ["r²SCAN single point, 2 runs (32 atoms): 8 s (36 k-points) and 16 s (144 k-points) on 16 vCPUs (AMD EPYC).", "r²SCAN single point with band energies, 2 runs (32 atoms, 36 k-points): 16 s (bands at 129 k-points) and 20 s (bands at 68 k-points) on 16 vCPUs.", "r²SCAN+SOC single point with band energies, 4 runs (32 atoms, 36 k-points): from 15 s (bands at 4 k-points) to 36 s (bands at 40 k-points) on 16 vCPUs (Intel Xeon), summing to 1.7 min.", "Gaussian-process model of a hybrid's correction to the bands, 3 runs: 1 s each on 4 vCPUs (AMD EPYC), summing to 3 s.", "HSE06+SOC single point with band energies, 2 runs (32 atoms, 16 k-points, light settings): 2.9 min (bands at 12 k-points) and 4.8 min (bands at 18 k-points) on 16 vCPUs (Intel Xeon).", "BoltzTraP2, band interpolation and Boltzmann transport (32 atoms, 20 bands, 74 irreducible k-points): 4 s on 4 vCPUs (AMD EPYC).", "BoltzTraP2, band interpolation and search for valleys (32 atoms, 20 bands, 74 irreducible k-points): 2 s on 4 vCPUs (AMD EPYC).", "Together these used 2.8 vCPU-hours."]}}